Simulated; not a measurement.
{"title": "Ga in place of Ge, by its depth in Ge(001)-2×1", "sort": "surface segregation", "process": "epitaxy on Ge from the vapour, or its doping, pretreatment or contamination", "equation": "Ga (deep) + Ge (shallow) → Ga (shallow) + Ge (deep)", "surface": "Ge(001)-2×1: rows of dimers, four to a cell. It is clean.", "series": [{"series": "surface segregation, as the dopant changes (crystal: Ge; face: (001)-2×1; cover: none; in a cell of four dimers)", "what_changes": "the dopant", "here": "Ga"}, {"series": "surface segregation, as the crystal changes (dopant: Ga; face: (001)-2×1; cover: none)", "what_changes": "the crystal", "here": "Ge, in a cell of four dimers"}, {"series": "surface segregation, as the face changes (dopant: Ga; crystal: Ge; cover: none)", "what_changes": "the face", "here": "(001)-2×1, in a cell of four dimers"}, {"series": "surface segregation, as the cover changes (dopant: Ga; crystal: Ge; face: (001)-2×1; in a cell of four dimers)", "what_changes": "the cover", "here": "none"}, {"series": "surface segregation, as the strain changes (dopant: Ga; crystal: Ge; face: (001)-2×1; cover: none; in a cell of four dimers)", "what_changes": "the strain", "here": "none"}], "method": {"slab": "The slab has 14 atomic layers, and was built at the bulk's r²SCAN+rVV10 lattice constants. Its lowest two layers are held, as is the underside's ending of H. The top's reconstruction and cover were chosen, and weren't tested against others. The dopant was relaxed from the lattice's sites. No other form, such as an interstitial, was searched for. For this record DFT relaxed all but the 32 held atoms of the slab's 128 (GaGe₁₁₁H₁₆), in a periodic cell of 11.31 by 11.31 Å at 90° (1.28 nm²) that is 32.5 Å high.", "dft": "Plane-wave PAW DFT in our DFT code, with a cutoff of 510 eV (around which the plane waves fade out), a 2×2 mesh of k-points shifted from Γ by 0.5 and 0.5 of a step, Gaussian smearing of 0.02 eV and a dipole correction. Structures were converged on r²SCAN+rVV10's own forces, to 0.03 eV/Å unless a doubt says otherwise, by our optimiser, in which a learned potential only chooses the next point. Each energy is then a single point with a search for lower electronic states, magnetic ones included. The values in HSE06-D3(BJ), rev-vdW-DF2 and RPBE are such single points on r²SCAN+rVV10's structures, and not those methods' own minima or saddles. RPBE has no dispersion term, so can put a state that dispersion binds, as it does a large adsorbed molecule, far too high.", "search": "Each slab was relaxed by DFT from the built lattice, with no search for rebuilt forms, so a lower form may exist.", "warnings": "The optimiser's points go through the program's interface for dynamics, which can warn of a trajectory's energy whenever the search jumps to an unrelated structure. A real change of electronic state at a given structure shows against its single point, and is then listed as a doubt."}, "known_errors": ["This sort of step missed our check against measurements. Against 6 measured segregation enthalpies on Si(001) and Ge(001), r²SCAN+rVV10 was off by 0.29 eV on average (53% of their mean size), and too low in 4. On the same structures the error was 0.30 eV (53%) in HSE06-D3(BJ), 0.26 eV (47%) in rev-vdW-DF2, 0.28 eV (51%) in RPBE. Of 9 differences over 0.3 eV between those cases, r²SCAN+rVV10 had the right sign in 8, and was off by 0.39 eV (72%) on average. The references are all one laboratory's, from growth that may not have reached equilibrium, and no compound was checked.", "On our structures, mostly of non-metals, VASP's single points repeated 133 of r²SCAN+rVV10's barriers to 0.008 eV on average (1% of their mean size), and 159 reaction energies to 0.012 eV (1%). A finer k-mesh moved such values by under 0.01 eV on average (under 1%), and by 0.17 eV at most.", "Segregation energies can depend more on the k-mesh than that average, where the dopant gives a carrier. A dopant can also give its carrier to the surface's own states, and its energy then needn't have levelled off by the deep reference's layer.", "Energies are electronic ones, extrapolated to no smearing, with no zero-point, thermal or entropy terms and no spin–orbit coupling. They hold for this slab and coverage, and the slab's size wasn't varied for this case."], "values": [{"quantity": "segregation energy to the top atomic layer", "definition": "The neutral slab's energy with the Ga atom there, less that with it in the ninth atomic layer, so it's negative where the shallower site is favoured. There is one Ga atom to 128 Å² of the face, so neither state is the dilute bulk's.", "eV": {"r²SCAN+rVV10": -0.32, "HSE06-D3(BJ)": -0.36, "rev-vdW-DF2": -0.29, "RPBE": -0.35}, "agreement": "The slab's 3 methods with dispersion agree on the sign, and span 0.07 eV, or 22% of r²SCAN+rVV10's value. RPBE, without dispersion, has the same sign as r²SCAN+rVV10."}, {"quantity": "segregation energy to the second atomic layer", "definition": "As for the value before, at this site.", "eV": {"r²SCAN+rVV10": 0.05, "HSE06-D3(BJ)": 0.02, "rev-vdW-DF2": 0.04, "RPBE": 0.02}, "agreement": "The slab's 3 methods with dispersion agree on the sign, and span 0.03 eV."}, {"quantity": "segregation energy to the third atomic layer (between the dimer rows)", "definition": "As for the value before, at this site.", "eV": {"r²SCAN+rVV10": -0.1, "HSE06-D3(BJ)": -0.13, "rev-vdW-DF2": -0.09, "RPBE": -0.11}, "agreement": "The slab's 3 methods with dispersion agree on the sign, and span 0.04 eV. RPBE, without dispersion, has the same sign as r²SCAN+rVV10."}, {"quantity": "segregation energy to the third atomic layer (under a dimer row)", "definition": "As for the value before, at this site.", "eV": {"r²SCAN+rVV10": -0.01, "HSE06-D3(BJ)": -0.01, "rev-vdW-DF2": 0.0, "RPBE": -0.02}, "agreement": "The slab's 3 methods with dispersion span 0.01 eV."}, {"quantity": "segregation energy to the fourth atomic layer (between the dimer rows)", "definition": "As for the value before, at this site.", "eV": {"r²SCAN+rVV10": -0.05, "HSE06-D3(BJ)": -0.07, "rev-vdW-DF2": -0.04, "RPBE": -0.06}, "agreement": "The slab's 3 methods with dispersion agree on the sign, and span 0.03 eV. RPBE, without dispersion, has the same sign as r²SCAN+rVV10."}, {"quantity": "segregation energy to the fourth atomic layer (under a dimer row)", "definition": "As for the value before, at this site.", "eV": {"r²SCAN+rVV10": 0.06, "HSE06-D3(BJ)": 0.03, "rev-vdW-DF2": 0.04, "RPBE": 0.02}, "agreement": "The slab's 3 methods with dispersion agree on the sign, and span 0.03 eV."}, {"quantity": "segregation energy to the sixth atomic layer", "definition": "As for the value before, at this site.", "eV": {"r²SCAN+rVV10": -0.01, "HSE06-D3(BJ)": -0.02, "rev-vdW-DF2": -0.01, "RPBE": -0.02}, "agreement": "The slab's 3 methods with dispersion agree on the sign, and span 0.01 eV."}], "notes": ["In HSE06-D3(BJ) the total moment of 8 of the states doesn't fit the number of electrons, since levels are partly filled over the k-points. A state with a gap may lie lower in that method."], "states": {"about": "All of these are r²SCAN+rVV10's, unless a key names another method. An atom's number is its place in the cell, and a bonded neighbour is any atom within about 1.3 times the sum of the covalent radii, which at a saddle can be a mere contact. Bader's charges are left out where their basins were doubtful, and on a slab with covalent bonds between like atoms, where their signs can mislead. Löwdin's are on another scale, and are too positive by the electrons that their orbitals miss, as their mean shows. A slab's gap and edges are those of the whole thin slab at its k-points, surface states and underside included, so they aren't the material's own. Those points omit Γ, so they can overstate even the slab's gap, and serve only to compare states. The dipole is the whole cell's, and is positive where its positive end is on top.", "each": [{"state": "Ga in the top atomic layer", "formula": "GaGe₁₁₁H₁₆", "forms_relaxed_by_dft": 2, "bonded_neighbours_Å": {"Ga6": "Ge12 2.49, Ge13 2.49, Ge8 2.53"}, "loewdin_charges_e": {"Ga6": 0.13, "mean of all atoms": 0.03}, "gap_eV": {"r²SCAN+rVV10": 0.0, "HSE06-D3(BJ)": 0.0}, "dipole_e_Å": -0.21, "positions_Å": "Ga6 6.45 6.45 24.95; Ge8 8.15 8.15 25.72; Ge12 7.20 4.24 24.06; Ge13 4.24 7.20 24.06"}, {"state": "Ga in the second atomic layer", "formula": "GaGe₁₁₁H₁₆", "forms_relaxed_by_dft": 4, "bonded_neighbours_Å": {"Ga12": "Ge6 2.44, Ge20 2.45, Ge4 2.51, Ge22 2.56"}, "loewdin_charges_e": {"Ga12": -0.09, "mean of all atoms": 0.03}, "gap_eV": {"r²SCAN+rVV10": 0.0, "HSE06-D3(BJ)": 0.0}, "dipole_e_Å": -0.25, "positions_Å": "Ge4 9.03 3.21 25.69; Ge6 6.47 6.27 24.86; Ga12 7.26 4.08 24.14; Ge20 5.69 2.82 22.75; Ge22 8.41 5.70 22.52"}, {"state": "Ga in the third atomic layer (between the dimer rows)", "formula": "GaGe₁₁₁H₁₆", "forms_relaxed_by_dft": 2, "bonded_neighbours_Å": {"Ga20": "Ge9 2.45, Ge12 2.45, Ge26 2.47, Ge27 2.47"}, "loewdin_charges_e": {"Ga20": -0.1, "mean of all atoms": 0.03}, "gap_eV": {"r²SCAN+rVV10": 0.0, "HSE06-D3(BJ)": 0.0}, "dipole_e_Å": -0.23, "positions_Å": "Ge9 4.09 1.46 24.06; Ge12 7.22 4.19 24.06; Ga20 5.66 2.83 22.76; Ge26 7.02 1.41 21.25; Ge27 4.30 4.24 21.25"}, {"state": "Ga in the third atomic layer (under a dimer row)", "formula": "GaGe₁₁₁H₁₆", "forms_relaxed_by_dft": 2, "bonded_neighbours_Å": {"Ga22": "Ge30 2.45, Ge28 2.45, Ge14 2.52, Ge12 2.52"}, "loewdin_charges_e": {"Ga22": -0.1, "mean of all atoms": 0.03}, "gap_eV": {"r²SCAN+rVV10": 0.0, "HSE06-D3(BJ)": 0.0}, "dipole_e_Å": -0.27, "positions_Å": "Ge12 7.21 4.13 24.11; Ge14 9.76 7.18 24.11; Ga22 8.48 5.66 22.56; Ge28 9.82 4.23 21.08; Ge30 7.15 7.09 21.08"}, {"state": "Ga in the fourth atomic layer (between the dimer rows)", "formula": "GaGe₁₁₁H₁₆", "forms_relaxed_by_dft": 2, "bonded_neighbours_Å": {"Ga27": "Ge38 2.43, Ge35 2.45, Ge21 2.46, Ge20 2.46"}, "loewdin_charges_e": {"Ga27": -0.11, "mean of all atoms": 0.03}, "gap_eV": {"r²SCAN+rVV10": 0.0, "HSE06-D3(BJ)": 0.0}, "dipole_e_Å": -0.17, "positions_Å": "Ge20 5.64 2.85 22.71; Ge21 2.85 5.64 22.71; Ga27 4.27 4.27 21.24; Ge35 2.90 2.90 19.75; Ge38 5.63 5.63 19.75"}, {"state": "Ga in the fourth atomic layer (under a dimer row)", "formula": "GaGe₁₁₁H₁₆", "forms_relaxed_by_dft": 2, "bonded_neighbours_Å": {"Ga30": "Ge40 2.39, Ge38 2.42, Ge22 2.45, Ge24 2.46"}, "loewdin_charges_e": {"Ga30": -0.13, "mean of all atoms": 0.03}, "gap_eV": {"r²SCAN+rVV10": 0.0, "HSE06-D3(BJ)": 0.0}, "dipole_e_Å": -0.19, "positions_Å": "Ge22 8.49 5.66 22.46; Ge24 5.65 8.50 22.46; Ga30 7.12 7.12 21.05; Ge38 5.66 5.66 19.78; Ge40 8.54 8.54 19.75"}, {"state": "Ga in the sixth atomic layer", "formula": "GaGe₁₁₁H₁₆", "forms_relaxed_by_dft": 2, "bonded_neighbours_Å": {"Ga44": "Ge52 2.41, Ge54 2.43, Ge36 2.44, Ge38 2.44"}, "loewdin_charges_e": {"Ga44": -0.12, "mean of all atoms": 0.03}, "gap_eV": {"r²SCAN+rVV10": 0.0, "HSE06-D3(BJ)": 0.0}, "dipole_e_Å": -0.11, "positions_Å": "Ge36 8.41 2.78 19.72; Ge38 5.65 5.62 19.73; Ga44 7.05 4.22 18.30; Ge52 5.67 2.85 16.88; Ge54 8.47 5.64 16.95"}, {"state": "Ga in the ninth atomic layer", "formula": "GaGe₁₁₁H₁₆", "forms_relaxed_by_dft": 2, "bonded_neighbours_Å": {"Ga70": "Ge59 2.41, Ge62 2.42, Ge77 2.43, Ge76 2.43"}, "loewdin_charges_e": {"Ga70": -0.13, "mean of all atoms": 0.03}, "gap_eV": {"r²SCAN+rVV10": 0.0, "HSE06-D3(BJ)": 0.0}, "dipole_e_Å": -0.01, "positions_Å": "Ge59 4.25 4.25 15.43; Ge62 7.05 7.05 15.48; Ga70 5.66 5.66 14.08; Ge76 7.06 4.27 12.65; Ge77 4.27 7.06 12.65"}]}, "run_times": ["r²SCAN+rVV10 relaxation in our DFT code, with the learned potential PET-MAD choosing the steps, 18 runs (128 atoms): 386 to 2,774 s each on 32 vCPUs (AMD EPYC, Intel Xeon).", "r²SCAN+rVV10 single point in our DFT code, with a search for lower electronic states, 18 runs (128 atoms): 181 to 607 s each on 32 vCPUs (AMD EPYC, Intel Xeon).", "rev-vdW-DF2 single point in our DFT code, with a search for lower electronic states, 8 runs (128 atoms): 208 to 501 s each on 32 vCPUs (AMD EPYC, Intel Xeon).", "RPBE single point in our DFT code, with a search for lower electronic states, 8 runs (128 atoms): 151 to 333 s each on 32 vCPUs (AMD EPYC, Intel Xeon).", "HSE06-D3(BJ) single point in our DFT code, with a search for lower electronic states, 8 runs (128 atoms): 37 to 49 s each on one H100."]}